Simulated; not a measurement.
{"formula": "C6H2PO2F5", "space_group": "P2_1", "property": "relaxed structure and formation energy", "method": {"name": "r²SCAN+rVV10", "program": "dft", "known_error": "On molecular and organic crystals with hydrogen in our tests, none with a Hubbard U, it put 14 formation energies 0.1 eV per atom below their measured enthalpies, and made volumes 5% too small, on average. Its competing phases and elements may have used any of our builds. Put on one zero, their energies agreed within 0.13 meV per atom in nine of ten, but about one magnetic run in fifty ended in another state."}, "notes": ["The hull is built from a list of measured and predicted phases of these elements, in the same method. Most of those were relaxed by a learned potential and then loosely by DFT, which in a few left the potential's cell as it was.", "The cohesive energy is relative to free atoms, and not to free molecules.", "A label such as C1 counts that element's sites, in the structure's order.", "The formation energy is relative to graphite, H₂ molecules, black P (measured enthalpies usually start from red P or else from white P, which lies higher), O₂ molecules and F₂ molecules.", "Our list of phases has no other structure of this formula, so none was compared.", "In a crystal of molecules, the gap in r²SCAN+rVV10 was typically 35 to 45% narrower than by G₀W₀ in our tests."], "structure": {"cell": {"a": 5.934, "b": 5.814, "c": 10.704, "beta": 93.9}, "sites": [["C", "2a", 0.0971, 0, 0.3838], ["C", "2a", 0.1105, 0.1921, 0.7899], ["C", "2a", 0.1014, 0.6468, 0.2688], ["C", "2a", 0.116, 0.5479, 0.671], ["C", "2a", 0.216, 0.3946, 0.7565], ["C", "2a", 0.2062, 0.7979, 0.3543], ["H", "2a", 0.1, 0.2289, 0.0557], ["H", "2a", 0.472, 0.0007, 0.8872], ["P", "2a", 0.2457, 0.0184, 0.9137], ["O", "2a", 0.1363, 0.7888, 0.9229], ["O", "2a", 0.2561, 0.1721, 0.0327], ["F", "2a", 0.1966, 0.1471, 0.4644], ["F", "2a", 0.2199, 0.7426, 0.643], ["F", "2a", 0.214, 0.455, 0.244], ["F", "2a", 0.42, 0.4458, 0.8088], ["F", "2a", 0.4102, 0.7513, 0.4072]], "relaxed_in": "r²SCAN+rVV10", "before_relaxation": {"source": "a calculated one from the Materials Cloud three-dimensional crystals database, as copied in the data set Massive Atomic Diversity", "space_group": "P2_1", "cell": {"a": 6.201, "b": 6.002, "c": 11.623, "beta": 97.04}, "sites": [["C", "2a", 0.0872, 0, 0.3765], ["C", "2a", 0.0912, 0.2089, 0.7991], ["C", "2a", 0.1173, 0.6754, 0.2584], ["C", "2a", 0.1214, 0.5376, 0.6791], ["C", "2a", 0.2069, 0.3924, 0.7658], ["C", "2a", 0.2073, 0.8184, 0.3455], ["H", "2a", 0.0811, 0.2372, 0.0545], ["H", "2a", 0.4366, 0.0135, 0.8952], ["P", "2a", 0.2177, 0.0339, 0.9157], ["O", "2a", 0.1124, 0.8069, 0.9135], ["O", "2a", 0.2309, 0.1712, 0.0294], ["F", "2a", 0.1724, 0.1394, 0.4593], ["F", "2a", 0.235, 0.7136, 0.6495], ["F", "2a", 0.2404, 0.5041, 0.2309], ["F", "2a", 0.4078, 0.4323, 0.8187], ["F", "2a", 0.4078, 0.7836, 0.3992]]}}, "values": {"formation_energy_eV_per_atom": -0.956, "energy_above_hull_meV_per_atom": 462, "cohesive_energy_eV_per_atom": 4.99, "band_gap_eV": 4.15, "gap_is_direct": false, "least_direct_gap_eV": 4.22, "density_g_per_cm3": 2.09, "volume_Å3_per_atom": 11.51, "magnetic_order": "none", "dimensions_of_bonding": 0, "is_polar": true, "nearest_neighbours_Å": {"H–O": 1.03, "C–F": 1.33, "C–C": 1.38, "H–P": 1.4}, "neighbours": {"C1, C3, C4, C5 and C6": "1 F at 1.33 to 1.34 Å and 2 C at 1.38 to 1.39 Å", "C2": "2 C at 1.39 Å (117° apart) and 1 P at 1.81 Å", "H1": "1 O at 1.03 Å, facing 1 O at 1.48 Å (O–H···O 173°)", "H2": "1 P at 1.40 Å", "P": "1 H at 1.40 Å, 2 O at 1.49 and 1.55 Å (O–P–O 117°) and 1 C at 1.81 Å", "O1": "1 H at 1.48 Å (bonded to another atom) and 1 P at 1.49 Å", "O2": "1 H at 1.03 Å and 1 P at 1.55 Å", "F1, F2, F3, F4 and F5": "1 C at 1.33 to 1.34 Å"}, "lowest_mixture_of_other_formulas": [{"formula": "(H3O)PF6", "space_group": "P-1", "share_of_atoms": 0.458, "formation_energy_eV_per_atom": -2.203, "structure_is_by_analogy": true}, {"formula": "C", "share_of_atoms": 0.344}, {"formula": "POF3", "space_group": "P-3m1", "share_of_atoms": 0.104, "formation_energy_eV_per_atom": -2.673, "structure_is_from": "Alexandria"}, {"formula": "CO2", "space_group": "Pa-3", "share_of_atoms": 0.094, "formation_energy_eV_per_atom": -1.384, "structure_is_from": "the Materials Project"}], "energy_above_that_mixture_meV_per_atom": 462}, "notes_on_the_results": {"notes": ["DFT reaches this structure both by itself and after a learned potential has taken the relaxation's first steps. No distortion of lower symmetry was looked for, except any that an order of spins or orbitals brings, so the crystal may be unstable against one.", "The strongest bonds, judged by their lengths, form separate C₆H₂PO₂F₅ groups, and the shortest contact between those is H–O at 1.48 Å. Between atoms other than H it is O–O at 2.50 Å.", "No moments survive from a start with parallel spins.", "The band gap is indirect, from Γ to a point near k = (0, 0.46, 0.35). The least direct gap lies at a point near k = (0, 0.4, 0.22). Here k is in the reciprocal axes of the conventional cell."]}, "run_times": {"relaxation_and_ground_state": ["The learned potential PET-MAD, first guess at the structure, which DFT may not use (32 atoms): 21 s on 4 vCPUs (AMD EPYC).", "r²SCAN+rVV10 single point, 2 runs (32 atoms, 24 k-points, spin-polarised): 13 to 14 s each on 16 vCPUs (AMD EPYC).", "r²SCAN+rVV10 relaxation, 5 runs (32 atoms): from 9 s (36 k-points, 2 steps) to 22 s (120 k-points, 2 steps) on 16 vCPUs (AMD EPYC), summing to 77 s.", "r²SCAN+rVV10 single point with band energies, 2 runs (32 atoms, 36 k-points): 15 s (bands at 38 k-points) and 25 s (bands at 85 k-points) on 16 vCPUs (AMD EPYC).", "Together these used 40 vCPU-minutes."]}}